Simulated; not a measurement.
{"series": "Core levels of the products of the adsorption of the hydrides of group 15 on bare NiSi(010), in the setting Pnma, whose b is the shortest axis", "what_changes": "the element", "about": "These values are gathered from the members' own records, and the series may have further members that aren't given here. A pair of members is compared in the methods that have both. The methods disagree on it if two put it in opposite orders, each by more than any stated margin, and it's otherwise too close to tell if one is within that margin. Signs are counted likewise. A percentage is null where the mean size is within the margin. Agreement between methods doesn't show that they're right.", "quantities": [{"quantity": "shift of the named atom's line from the free molecule's, in eV", "methods_and_checks": ["Plane-wave PAW DFT in VASP 6.6.1, as the difference of total energies with and without a core hole, corrected on a surface for the hole's periodic images. Each functional takes the same structure, which r²SCAN+rVV10 in our DFT code relaxed, mostly from a learned potential's proposal. Each element's binding energies are tied to one measured line, so the functionals' agreement on their size shows little, and it's their changes between members that test them. The runs have a frozen core, and on our test molecules r²SCAN's 2p shifts of Al, Si, P and S were on average 6 to 7% larger than all-electron PySCF's, by up to 0.6 eV, and some metals' were off by as large a share or more. A small shift whose initial- and final-state parts nearly cancel can be off by a larger one. A member with unlike atoms of an element gives the sort that its note names. Unless the quantity names an element, that atom can be of another element from one member to the next, as the one that binds comes first. Outside metals each face has its own zero, its vacuum level, so a change of binding energy between faces includes that of their potentials, and spectra wouldn't show it as it stands. Members can differ in their site and coverage, and their own records have the known errors."], "members": [{"member": "PH3", "note": "2p3/2 of P in PH2, bonded to 2 H, and to 2 Si of the surface; counted from free PH3's P bonded to 3 H; its sort is unchecked against measurements", "r²SCAN": -2.0, "RPBE": -2.22, "PBEsol": -2.03}, {"member": "AsH3", "note": "3d5/2 of As in AsH, bonded to H, and to Si and 2 Ni of the surface; counted from free AsH3's As bonded to 3 H; its sort is unchecked against measurements", "r²SCAN": -3.32, "RPBE": -3.38, "PBEsol": -3.15}], "agreement": {"margin": 0.1, "all methods": {"on_each_member's_sign": {"agree": 2, "disagree": 0}, "on_each_pair's_order": {"agree": 1, "disagree": 0}}, "RPBE against r²SCAN": {"on_each_member's_sign": {"agree": 2, "disagree": 0}, "on_each_pair's_order": {"agree": 1, "disagree": 0}, "mean_difference": -0.14, "mean_absolute_difference_as_percent_of_the_mean_size": 5.3, "mean_absolute_difference_in_changes_between_members_as_percent_of_their_mean_size": 12.1}, "PBEsol against r²SCAN": {"on_each_member's_sign": {"agree": 2, "disagree": 0}, "on_each_pair's_order": {"agree": 1, "disagree": 0}, "mean_difference": 0.07, "mean_absolute_difference_as_percent_of_the_mean_size": 3.8, "mean_absolute_difference_in_changes_between_members_as_percent_of_their_mean_size": 15.2}}}, {"quantity": "shift from the substrate's own line, of a surface atom that the species has changed, in eV", "methods_and_checks": ["Plane-wave PAW DFT in VASP 6.6.1, as the difference of total energies with and without a core hole, corrected on a surface for the hole's periodic images. Each functional takes the same structure, which r²SCAN+rVV10 in our DFT code relaxed, mostly from a learned potential's proposal. Each element's binding energies are tied to one measured line, so the functionals' agreement on their size shows little, and it's their changes between members that test them. The runs have a frozen core, and on our test molecules r²SCAN's 2p shifts of Al, Si, P and S were on average 6 to 7% larger than all-electron PySCF's, by up to 0.6 eV, and some metals' were off by as large a share or more. A small shift whose initial- and final-state parts nearly cancel can be off by a larger one. A member with unlike atoms of an element gives the sort that its note names. Unless the quantity names an element, that atom can be of another element from one member to the next, as the one that binds comes first. Outside metals each face has its own zero, its vacuum level, so a change of binding energy between faces includes that of their potentials, and spectra wouldn't show it as it stands. Members can differ in their site and coverage, and their own records have the known errors."], "members": [{"member": "PH3", "note": "2p3/2 of surface Si bonded to 4 Ni and Si, and to P of the species; its sort is unchecked against measurements", "r²SCAN": -0.09, "RPBE": -0.11, "PBEsol": -0.08}, {"member": "AsH3", "note": "2p3/2 of surface Ni bonded to 4 Si, and to As of the species; its sort is unchecked against measurements", "r²SCAN": -0.65, "RPBE": -0.63, "PBEsol": -0.63}], "agreement": {"margin": 0.1, "all methods": {"on_each_member's_sign": {"agree": 1, "disagree": 0, "too_close_to_tell": 1}, "on_each_pair's_order": {"agree": 1, "disagree": 0}}, "RPBE against r²SCAN": {"on_each_member's_sign": {"agree": 1, "disagree": 0, "too_close_to_tell": 1}, "on_each_pair's_order": {"agree": 1, "disagree": 0}, "mean_difference": 0.0, "mean_absolute_difference_as_percent_of_the_mean_size": 5.4, "mean_absolute_difference_in_changes_between_members_as_percent_of_their_mean_size": 7.1}, "PBEsol against r²SCAN": {"on_each_member's_sign": {"agree": 1, "disagree": 0, "too_close_to_tell": 1}, "on_each_pair's_order": {"agree": 1, "disagree": 0}, "mean_difference": 0.015, "mean_absolute_difference_as_percent_of_the_mean_size": 4.1, "mean_absolute_difference_in_changes_between_members_as_percent_of_their_mean_size": 1.8}}}]}